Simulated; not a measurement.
{"formula": "BaSbF6", "space_group": "C2/m", "property": "band gap", "method": {"name": "HSE06, without phonons or spin–orbit coupling, but for the values that name the coupling", "program": "dft", "known_error": "We have no test on such magnets, and in our tests on 44 magnetic insulators of 3d metals HSE06 missed the measured gap by 0.7 eV on average."}, "notes": ["Whether the gap is direct is judged in the zone of the magnetic cell, which is twice as large as the crystal's primitive cell and folds its bands.", "That is with the moments along c, and is only an estimate, since a magnet's band edges may be other states in the two methods.", "The remaining notes are on the crystal's structure and ground state.", "r²SCAN can choose the wrong magnetic order, or give one to a crystal that really has none."], "caution": "The crystal's structure or ground state is in some doubt; see the notes after the results.", "structure": {"cell": {"a": 11.282, "b": 6.553, "c": 6.517, "beta": 125.19}, "sites": [["Ba", "2a", 0, 0, 0], ["Sb", "2d", 0, 0.5, 0.5], ["F", "4i", 0.2805, 0, 0.2466], ["F", "8j", 0.0171, 0.2802, 0.2975]], "relaxed_in": "r²SCAN", "starting_structure": "a calculated one from the Alexandria database"}, "values": {"band_gap_eV": 1.67, "gap_type": "direct", "least_direct_gap_eV": 1.67, "band_gap_with_spin_orbit_eV": 1.67, "sizes_of_the_largest_moments_within_atomic_spheres_μB": {"Sb": 0.18}}, "ground_state": {"method": "r²SCAN", "program": "dft", "energy_above_hull_meV_per_atom": 193, "band_gap_eV": 0.77, "band_gap_with_spin_orbit_eV": 0.77, "magnetic_order": "antiferromagnetic"}, "notes_on_the_results": {"notes": ["Spin–orbit coupling doesn't change the gap in r²SCAN on this structure, and so is taken not to change HSE06's.", "The remaining notes are on the crystal's structure and ground state.", "By the formula's charges, its Sb has a partly filled s shell, so in the real crystal those ions may split into two valences, and have no moments. In our tests the lowest forms of BaBiO₃, SrBiO₃ and BiO₂ had two Bi sites and no moments."]}, "run_times": {"this_property": ["HSE06 single point with band energies (16 atoms, 24 k-points, bands at 8 k-points, spin-polarised): 56 s on 16 vCPUs (AMD EPYC)."]}}